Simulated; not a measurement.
{"formula": "RaCaAs2", "space_group": "P-6m2", "property": "electric field gradients and quadrupole couplings", "method": {"name": "r²SCAN+rVV10", "program": "dft", "known_error": "In our tests on 74 crystals, 83 quadrupole couplings of various elements lay typically 10% from the measured ones, and within 25% four times in five, though small ones can be far off."}, "notes": ["The gradients are for atoms at rest. Vzz is the tensor's principal value of largest size. A coupling is the size of eQVzz/h, for the isotope's tabulated quadrupole moment Q (Stone, IAEA, INDC(NDS)-0833, 2021).", "We haven't compared a gradient at Ra with measurement, so the known error doesn't cover it.", "The values leave out spin–orbit coupling.", "The remaining notes are on the crystal's structure and ground state.", "Nearly all the compounds of Ra from which the hull is built are copies of like elements' compounds, so a missing competing phase is likelier than usual."], "caution": "Some of these results are doubtful; see the notes after them.", "structure": {"cell": {"a": 4.795, "c": 6.561}, "sites": [["Ra", "1a", 0, 0, 0], ["Ca", "1d", "1/3", "2/3", 0.5], ["As", "2i", "2/3", "1/3", 0.3086]], "relaxed_in": "r²SCAN+rVV10", "starting_structure": "a guess, made by putting other elements into another crystal's structure, with its cell estimated from like compounds, by learned potentials and a fit to DFT's volumes"}, "values": {"sites": {"Ra": {"Vzz_1e21_V_per_m2": -17.9, "asymmetry": 0.0}, "Ca": {"Vzz_1e21_V_per_m2": -0.6, "asymmetry": 0.0, "isotope": "43Ca", "quadrupole_coupling_size_MHz": 0.597, "highest_NQR_line_MHz": 0.128}, "As": {"Vzz_1e21_V_per_m2": 31.1, "asymmetry": 0.0, "Vzz_axis": "along c (towards a neighbouring As)", "isotope": "75As", "quadrupole_coupling_size_MHz": 234, "highest_NQR_line_MHz": 117}}}, "ground_state": {"method": "r²SCAN+rVV10", "program": "dft", "energy_above_hull_meV_per_atom": 11, "magnetic_order": "none"}, "notes_on_the_results": {"notes": ["By Löwdin's projections, As's p orbital along the axis of Vzz holds 0.95 electrons, and the two across it 1.48 each on average. These counts move charge from anions to cations, so they compare only between sites with like neighbours, and to about 0.03 electron. In our tests such counts followed large changes of a gradient, but not always those of about 10%.", "At Ra and Ca, a coarser mesh of k-points may change the gradient by up to a quarter, or by 0.04 × 10²¹ V/m² where it is small.", "The remaining notes are on the crystal's structure and ground state.", "The ground state's bands, in r²SCAN+rVV10, touch or overlap only slightly, and that functional can close a real gap."]}, "run_times": {"this_property": ["r²SCAN+rVV10 single point with electric field gradients, 2 runs (4 atoms): 17 s (3,757 k-points) and 34 s (8,993 k-points) on 16 vCPUs (Intel Xeon).", "r²SCAN+rVV10 single point (4 atoms, 1,960 k-points): 54 s on 4 vCPUs (Intel Xeon).", "Together these used 17 vCPU-minutes."]}}